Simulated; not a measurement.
{"formula": "NaI", "space_group": "Fm-3m", "property": "the electronic and static permittivities, Born charges and optical vibrations at Γ", "method": {"name": "the dielectric response, starting from the crystal as relaxed in PBEsol", "program": "our DFT code", "run_in": "PBEsol", "as_run": ["Our DFT code calculated the response to a field and the vibrations at Γ by perturbation theory in PBEsol, for the relaxed crystal. The k-mesh may be coarse for the vibrations. It wasn't refined further, since a small error in their forces would change the static permittivity by under 4%."], "by_quantity": ["birefringence: PBEsol, of the electrons alone, at long wavelengths; in size", "refractive index: PBEsol, of the electrons alone, at long wavelengths"], "in_general": "Perturbation theory gives the electronic permittivity and, except in most magnets, the Born charges. Where it can't take the ground state's functional, another stands in. Harmonic vibrations give the ions' part. Against measurements, r²SCAN's electronic permittivity was typically 5% off (HSE06's 2%), at worst 31% high or 66% low, and the top frequency 3%. Across 120 crystals, r²SCAN's static permittivity was typically 4% off below 20, and 21% above. Our DFT code gives the electrons' response and force constants. A repeat uses VASP. Our own scripts take slopes where runs give only forces or Berry phases, impose symmetry and sum rules, find the modes, and apply Gonze and Lee's formulas."}, "caution": "Some of these results are doubtful; see the notes after them.", "values": {"electronic_permittivity": 3.48, "static_permittivity": 7.4, "refractive_index": 1.864, "birefringence": 0, "lowest_optical_vibration_at_Γ_in_cm⁻¹": 118, "highest_vibration_at_Γ_without_the_longitudinal_shift_in_cm⁻¹": 118, "highest_vibration_at_Γ_with_the_longitudinal_shift_in_cm⁻¹": 172}, "structure": {"cell": {"a": 6.405}, "sites": [["Na", "4a", 0, 0, 0], ["I", "4b", 0.5, 0.5, 0.5]], "relaxed_in": "PBEsol", "starting_structure": "a measured one from the Crystallography Open Database"}, "notes_on_the_results": {"notes": ["Our DFT code calculated the response to a field and the vibrations at Γ by perturbation theory in PBEsol, for the relaxed crystal. The k-mesh may be coarse for the vibrations. It wasn't refined further, since a small error in their forces would change the static permittivity by under 4%.", "Electronic permittivity ε∞, with the ions held: 3.48. Well below the gap and above the vibrations, the mean gives a refractive index of 1.864.", "Born charges in e, as means over directions: Na +1.18, I −1.18.", "Static permittivity, with the ions free and the cell held: 7.36. The ions' part comes from the vibration at 118 cm⁻¹, whose kinetic energy is 85% Na and 15% I.", "Optical vibrations at Γ, without the longitudinal shift, in cm⁻¹: 118* (×3). Those marked * are infrared-active. With the field that a long polar wave brings, the highest frequency in any direction is 172 cm⁻¹."]}, "run_times": {"this_calculation": ["Our DFT code, PBEsol DFPT Γ-point phonons, permittivity and Born charges with their ground state (2 atoms, 5×5×5 k-mesh, 6×6×6 k-mesh for the field's response in a reduced basis): 9 s on 4 vCPUs (Intel Xeon)."]}}